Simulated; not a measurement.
{"formula": "NdIr3B2", "space_group": "P6/mmm", "property": "plasma frequency and Fermi velocity", "method": {"name": "r²SCAN", "program": "Our DFT code and BoltzTraP2 26.3.1", "known_error": "In our tests on 28 metals, its plasma frequencies missed the measured ones by 13% in the median and were mostly too high, most of all in the magnets Fe and FeSn, at 1.7 and 2.6 times the measured."}, "notes": ["BoltzTraP2 interpolated the bands from 1342 irreducible k-points. The sums over the Fermi surface are at 300 K, without spin–orbit coupling. The plasma frequency is Drude's, unscreened. All electrons are taken to have one mean free path λ, which isn't calculated. Correlations that make electrons heavier are left out.", "The remaining notes are on the crystal's structure and ground state.", "Nd is calculated as trivalent, with its 4f electrons held in the core, so their moment and levels are left out. Its PAW file is pslibrary's, regenerated with an added f projector that was set by agreement with VASP.", "The ground state's values with spin–orbit coupling are our DFT code's without it, plus the changes that VASP finds in r²SCAN, since our DFT code can't add it with our PAW files that hold 4f electrons in the core."], "structure": {"cell": {"a": 5.518, "c": 3.119}, "sites": [["Nd", "1a", 0, 0, 0], ["Ir", "3g", 0.5, 0, 0.5], ["B", "2c", "1/3", "2/3", 0]], "relaxed_in": "r²SCAN", "starting_structure": "a calculated one from the Materials Project"}, "values": {"plasma_frequency_eV": 4.28, "rms_fermi_velocity_1e5_m_per_s": 5.21, "resistivity_times_mean_free_path_1e-16_ohm_m2": 15.7, "lowest_plasma_frequency_eV": 3.53, "highest_plasma_frequency_eV": 5.47, "resistivity_times_mean_free_path_along_best_axis_1e-16_ohm_m2": 9.38, "resistivity_times_mean_free_path_along_worst_axis_1e-16_ohm_m2": 23.5}, "ground_state": {"method": "r²SCAN", "program": "our DFT code", "energy_above_hull_meV_per_atom": 31, "magnetic_order_without_4f_moments": "none"}, "notes_on_the_results": {"notes": ["The plasma frequency is 3.53 eV in the ab plane and 5.47 along c, with a root mean square of 4.28. On their own k-mesh, these sums have 0.35 states per eV and atom at the Fermi level.", "The resistivity times λ is 23.5 × 10⁻¹⁶ Ω m² in the ab plane and 9.38 along c, with a harmonic mean of 15.7."]}, "run_times": {"this_property": ["Our DFT code, r²SCAN single point with band energies, 5 runs (6 atoms, 637 k-points): from 11 s (bands at 96 k-points) to 17 s (bands at 320 k-points) on 4 vCPUs (AMD EPYC), summing to 73 s.", "Our DFT code, r²SCAN single point with band energies, 2 runs (6 atoms, 637 k-points): 8 s (bands at 495 k-points) and 10 s (bands at 1,342 k-points) on 16 vCPUs (AMD EPYC).", "BoltzTraP2, band interpolation and Boltzmann transport, 4 runs (6 atoms, 5 bands): from 6 s (96 irreducible k-points) to 19 s (1,342 irreducible k-points) on 4 vCPUs (AMD EPYC), summing to 41 s.", "Together these used 12 vCPU-minutes."]}}